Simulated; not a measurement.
{"step": "CHC* → CH* + C*", "face": "Ir(211)", "about": "Part of a network of reactions for the thermal atomic layer deposition of Ir on itself. The slab was cut from the crystal at rev-vdW-DF2's lattice (a = 3.859 Å), and is 8.5 Å thick, with its lowest 50% of atoms held. It has (111) terraces three atoms wide, between (100) steps. In rev-vdW-DF2's tests of this slab with Cl, CO and an adatom, a finer k-mesh than the energies' moved an energy of adsorption by up to 0.008 eV (0.4%), a wider cell (where the site was the same) by 0.009 eV (0.5%), and more held layers by 0.02 eV (1.2%), where the percentages are of those energies' mean size.", "method": "Plane-wave PAW DFT in our DFT code. rev-vdW-DF2 made the structures and vibrations, from starts that learned potentials proposed, and r²SCAN+rVV10, optB88-vdW and RPBE are single points on those structures. optB88-vdW is close kin to rev-vdW-DF2, so their agreement shows little, and RPBE has no dispersion, so it binds large fragments too weakly. A star marks what is adsorbed. Each fragment is alone in its cell on a clean face, where a film that grows is crowded and rough. Energies are electronic, with no zero-point energy unless they say so. The slab is Ir72, with its lowest 36 atoms held, in a cell of 1.09 nm² by 25 Å, with a dipole correction. Its k-mesh is 2×2 shifted for structures and 3×3 shifted for energies, which are extrapolated from a Gaussian smearing of 0.2 eV. Each energy had a search for lower electronic states. rev-vdW-DF2's also tested for a magnet, and the other methods have spin only where it found one. Wavenumbers are with the slab held still, so by the reduced mass the stretch of a bond to one of its atoms is too low, by up to about half where that atom is much the lighter. Reactants and products are each at their lowest found, and apart, from runs that aren't among those timed here. Atoms count as bonded within 1.22 times the sum of their covalent radii plus 0.1 Å, and hollows of different stacking aren't told apart.", "search": "The learned potential PET-MAD began 18 scans and 40 guesses with the bonds half made, and refined the lowest, which it also tried at 24 other places. Another learned potential climbed from 32 copies of the lowest tops. DFT tried 2 of the lowest paths, and a lower one may exist. Moves between sites and conformers are taken to be faster than the step. One calculator jumped between all these structures, which is the likely cause of any warning on its trajectory's energy.", "known_errors": ["Against 15 barriers of small molecules on Ru, Rh, Ir and NiAl, derived from measurements (three are those of functionals that match molecular beams, one of them RPBE), the mean absolute error was 0.41 eV (46% of the mean size) in rev-vdW-DF2, 0.50 (55%) in r²SCAN+rVV10, 0.35 (39%) in optB88-vdW and 0.16 (18%) in RPBE. On average rev-vdW-DF2 put the 7 from the gas 0.56 eV (77%) too low, the 5 splittings on the surface 0.29 eV (31%) too low and the 3 recombinations 0.28 eV (22%) too high. In rev-vdW-DF2, 29 differences between them of over 0.2 eV (0.87 on average) were 58% off, and 86% had the right sign. So rev-vdW-DF2 missed our pass mark (0.2 eV and 25%, with differences under 50% off and 85% right in sign). RPBE met it. Trends between faces are barely tested. No measured case had a halogen, a precursor or a large ligand, or was on Mo or a silicide.", "A random 162 steps were searched again on PET-MAD alone, about three times as hard and from another seed. In rev-vdW-DF2 its top was over 0.1 eV lower (about 14% of a typical barrier) in 24, and that much higher in 11. Only 10 of the lower ones were converged saddles that lead to the products, and those were at most 0.5 eV lower.", "As a test of the program alone, VASP made r²SCAN+rVV10 single points on the same structures for 1099 steps of smaller fragments without spin. Its barriers differed from our DFT code's by a mean 0.004 eV (0.6% of their mean size), and by at most 0.03."], "outcome": "The top is a saddle that was converged on DFT's forces, with a negative curvature along its mode. DFT relaxations from its two sides gave the structures before and after it. Those could stop at 0.05 eV/Å, so either may be a shelf and no true minimum.", "top_above_the_reactants_eV": {"rev-vdW-DF2": 1.35, "r²SCAN+rVV10": 1.33, "optB88-vdW": 1.31, "RPBE": 1.32, "range": "0.04 eV, 3% of their mean size (0.04 eV without RPBE)"}, "reaction_energy_eV": {"rev-vdW-DF2": 0.23, "r²SCAN+rVV10": 0.16, "optB88-vdW": 0.19, "RPBE": 0.15, "range": "0.08 eV, 44% of their mean size (0.07 eV without RPBE)", "signs": "agree"}, "rates": {"about": "By transition-state theory, at kT/h over the highest in free energy of the top and the two sides, with no tunnelling, diffusion or count of equivalent paths. Where two fragments meet, a constant is per site, and is to be multiplied by both coverages. The adsorbate's atoms vibrate harmonically on a rigid slab, with imaginary modes and those under 50 cm⁻¹ raised to that, which understates the entropy of what is loosely bound.", "°C": [200, 300, 400], "forward": {"rev-vdW-DF2_zero_point_change_to_the_top_eV": -0.06, "rev-vdW-DF2_prefactor_over_the_top_at_300_°C_per_s": "8.5e+12", "log10_rate_constant_per_s": {"rev-vdW-DF2": [-0.8, 1.7, 3.4], "r²SCAN+rVV10": [-0.7, 1.8, 3.5], "optB88-vdW": [-0.4, 1.9, 3.6], "RPBE": [-0.5, 1.9, 3.6], "range": [0.4, 0.2, 0.2], "range_without_RPBE": [0.4, 0.2, 0.2]}}, "backward": {"rev-vdW-DF2_zero_point_change_to_the_top_eV": -0.04, "rev-vdW-DF2_prefactor_over_the_top_at_300_°C_per_s": "9.7e+12", "log10_rate_constant_per_s": {"rev-vdW-DF2": [1.4, 3.5, 4.9], "r²SCAN+rVV10": [0.8, 3.0, 4.5], "optB88-vdW": [1.4, 3.4, 4.9], "RPBE": [0.9, 3.0, 4.5], "range": [0.6, 0.5, 0.4], "range_without_RPBE": [0.6, 0.5, 0.4]}}}, "in_rev-vdW-DF2": {"apart": {"CHC*": "C to 3 Ir; C to 2 Ir", "CH*": "C to 3 Ir", "C*": "C to 3 Ir"}, "along_the_path": {"before": {"eV_against_the_top_on_the_structures_mesh": -1.34, "parting_C1–C2_Å": 1.45, "bonded": "C to 3 Ir; C to 2 Ir"}, "top": {"eV_against_the_top_on_the_structures_mesh": 0.0, "parting_C1–C2_Å": 2.28, "bonded": "C to 3 Ir; C to 2 Ir"}, "after": {"eV_against_the_top_on_the_structures_mesh": -0.17, "parting_C1–C2_Å": 3.17, "bonded": "C to 3 Ir; C to 2 Ir"}}, "at_the_top": {"bonds_to_the_slab_Å": {"C1–Ir(s)": [1.94, 1.99, 1.99], "C2–Ir(s)": [1.95, 1.95]}, "own_bonds_Å": {"C2–H3": 1.1}, "bader_charge_e": -0.67, "bader_charges_e": {"C1": -0.44, "C2": -0.35, "H3": 0.12}, "work_function_eV": {"clean": 5.53, "with_it": 5.36}, "d_band_centre_of_the_bonded_atoms_when_clean_eV": -2.1, "largest_move_of_a_slab_atom_Å": 0.15, "wavenumbers_cm-1": "255i 431 462 473 488 658 690 756 3030", "structure_Å": "C1 0.00 0.00 0.02; C2 -1.22 -1.50 1.23; H3 -0.90 -1.10 2.20; Ir(s) -1.38 0.56 -1.30; Ir(s) 0.83 -1.24 -1.30; Ir(s) 1.16 1.43 -0.58; Ir(s) -2.79 -1.24 0.10; Ir(s) -0.66 -2.98 0.10"}}, "run_times": ["a search for a fragment's poses with the learned potential PET-MAD (75 atoms): 132 s on 16 vCPUs (Intel Xeon).", "a search for a step's saddles with the learned potential PET-MAD (75 atoms): 904 s on 16 vCPUs (AMD EPYC).", "rev-vdW-DF2 search for a saddle and its ends in our DFT code, with the learned potential PET-MAD choosing the steps (75 atoms): 499 s on 16 vCPUs (AMD EPYC).", "rev-vdW-DF2 relaxation of a slab in our DFT code (72 atoms): 37 s on 16 vCPUs (AMD EPYC).", "rev-vdW-DF2 single point on a slab in our DFT code, with a search for lower electronic states, 3 runs (72 to 75 atoms): 23 to 928 s each on 16 vCPUs (AMD EPYC).", "r²SCAN+rVV10 single point on a slab in our DFT code, with a search for lower electronic states, 2 runs (72 to 75 atoms): 120 to 185 s each on 16 vCPUs (AMD EPYC).", "optB88-vdW single point on a slab in our DFT code, with a search for lower electronic states, 2 runs (72 to 75 atoms): 48 to 66 s each on 16 vCPUs (AMD EPYC, Intel Xeon).", "RPBE single point on a slab in our DFT code, with a search for lower electronic states, 2 runs (72 to 75 atoms): 37 to 56 s each on 16 vCPUs (AMD EPYC).", "searches for saddles and their ends with a learned potential, and not DFT (75 atoms): 39 s on one shared H100.", "rev-vdW-DF2 force constants of an adsorbate by finite differences in our DFT code (75 atoms): 1,090 s on 16 vCPUs (Intel Xeon)."]}